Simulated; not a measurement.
{"formula": "Mg14CoMnO16", "space_group": "P4/mmm", "property": "effective masses", "method": {"name": "r²SCAN+U without spin–orbit coupling or phonons, as the bare bands' conductivity masses, averaged over each edge's carriers at 300 K", "program": "The DFT code and BoltzTraP2 26.3.1"}, "notes": ["A carrier's mass is the harmonic mean over directions.", "The distance to the next band is the least at one k-point, among the states within 0.1 eV of the edge.", "The moments are held in their order, which a real crystal may have lost at 300 K. Another order, even of nearly the same energy, can halve or double a heavy mass.", "Values are capped at 50 mₑ. A heavier mass is only rough, and the interpolation's noise can make it far too light.", "The calculated cell is nearly 32 copies of a smaller one. That folds the bands, so the next band can be the same one, brought from another wavevector.", "These masses can depend strongly on the U, and with the same U two codes differed by a quarter in one of our tests. Real carriers in such a crystal may hop as small polarons, which are left out.", "The remaining notes are on the crystal's structure and ground state.", "In our tests on oxides, the gap in r²SCAN with a U missed measured ones by 0.5 eV on average, and was about as often too wide as too narrow.", "r²SCAN+U can choose the wrong magnetic order, or give one to a crystal that really has none."], "caution": "Some of these results are doubtful; see the notes after them.", "values": {"electron_mass_mₑ": "over 50", "electron_masses_by_direction_mₑ": {"in the ab plane": "over 50", "along c": "over 50"}, "electron_density_of_states_mass_mₑ": 21, "effective_density_of_conduction_states_at_300_K_per_cm3": 2.3e+21, "distance_to_the_next_conduction_band_of_its_spin_eV": 0.95, "hole_mass_mₑ": 3.0, "hole_masses_by_direction_mₑ": {"in the ab plane": 33, "along c": 1.1}, "hole_density_of_states_mass_mₑ": 5.4, "effective_density_of_valence_states_at_300_K_per_cm3": 3.1e+20, "distance_to_the_next_valence_band_of_its_spin_eV": 0.12}, "structure": {"cell": {"a": 8.454, "c": 4.227}, "sites": [["Mg", "2e", 0, 0.5, 0.5], ["Mg", "4k", 0.2488, 0.2488, 0.5], ["Mg", "4l", 0.2497, 0, 0], ["Mg", "4n", 0.2477, 0.5, 0], ["Co", "1b", 0, 0, 0.5], ["Mn", "1d", 0.5, 0.5, 0.5], ["O", "1a", 0, 0, 0], ["O", "1c", 0.5, 0.5, 0], ["O", "2f", 0, 0.5, 0], ["O", "4j", 0.2499, 0.2499, 0], ["O", "4m", 0.2519, 0, 0.5], ["O", "4o", 0.2428, 0.5, 0.5]], "relaxed_in": "r²SCAN+U (U = 2.3 eV on Co and 1.7 eV on Mn)", "starting_structure": "a calculated one from the Materials Project"}, "ground_state": {"method": "r²SCAN+U", "program": "dft", "energy_above_hull_meV_per_atom": 9, "magnetic_order": "antiferromagnetic"}, "notes_on_the_results": {"notes": ["Electrons: 3800 mₑ in the ab plane and 190 along c, with a harmonic mean of 530. Their density-of-states mass, with all bands and valleys, is 20.6 mₑ. At the edge's own wavevector, the next band of its spin lies 1.31 eV higher. Among the states within 0.1 eV of the edge, that vertical distance falls to about 0.95 eV.", "The remaining notes are on the crystal's structure and ground state.", "The lowest calculated mixture of competing phases rests on the fitted energy of Co, with which that metal's compounds are usually off by 0.1 eV for each of its atoms, and seldom by over 0.3. Alloys and other metal-rich compounds of Co are left out in r²SCAN+U, and one of them might lower the mixture."], "on_the_method": {"known_error": "We have no test on magnets or on bands as narrow as its electrons' and holes', whose masses depend strongly on the functional and the U, and whose real carriers often hop as small polarons."}}, "run_times": {"this_property": ["r²SCAN+U single point with band energies, 5 runs (64 atoms, 96 k-points, spin-polarised): from 81 s (bands at 32 k-points) to 7.1 min (bands at 320 k-points) on 16 vCPUs (AMD EPYC), summing to 24 min.", "BoltzTraP2, band interpolation and Boltzmann transport (64 atoms, 6 bands, 469 irreducible k-points): 3 s on 4 vCPUs (Intel Xeon).", "Together these used 6.4 vCPU-hours."]}}